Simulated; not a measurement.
{"formula": "Mg30CoVO32", "space_group": "P4/mmm", "property": "orbital make-up of the electronic states", "method": {"name": "r²SCAN+U (U = 2.3 eV on Co and 1 eV on V), with Löwdin's projections of the states", "program": "our DFT code", "known_error": "In our tests on eleven compounds of Cr to Ni, VASP's U, which acts on other orbitals than our DFT code's, gave the d states 1 to 9 points more of the valence edge, in one made the lowest empty state another band's, and moved the d states' centre up by up to 0.4 eV and the anion's p down by up to 0.6 in the five where those were compared, while another choice of orbitals often changes a share by 10 to 60% of itself."}, "notes": ["Our DFT code projects the states on free atoms' orbitals, made orthogonal by Löwdin's method, and our own script averages over energy, so counts and shares are approximate.", "A shell's centre is the mean energy of the middle 80% of its filled states, over all its element's atoms, and its marks are the means around their 10% and 90% points. Its count includes its share of the bonds, so a formally empty shell has one too.", "What a shell has below the lowest energy that is counted, as in the 2s bands of N, O and F, is left out, so its count can be short.", "Energies are from the valence-band top, and states are counted down to −12 eV. A shell may have gaps between its marks, so its centre is a mean and needn't be a level. Weight in a distant band can pull a mark far out, and the centre too.", "The U lowers the filled states of the shell that it acts on and raises the empty ones, so these figures depend on its size.", "The shares of the highest filled and the lowest empty state are means over any states that are degenerate with them. Those within 0.3 eV can differ, since a flatter band nearby can outweigh that state.", "The rest of the states lies in shells that aren't named, such as most elements' outer s, or in no orbital, as between the atoms. Most metals' empty p shells aren't projected on, so their neighbours' counts and shares take in part of that weight.", "The remaining notes are on the crystal's structure and ground state.", "In our tests on oxides, the gap in r²SCAN with a U missed measured ones by 0.5 eV on average, and was about as often too wide as too narrow.", "r²SCAN+U can choose the wrong magnetic order, or give one to a crystal that really has none."], "caution": "The crystal's structure or ground state is in some doubt; see the notes after the results.", "structure": {"cell": {"a": 8.423, "c": 8.423}, "sites": [["Mg", "1a", 0, 0, 0], ["Mg", "1c", 0.5, 0.5, 0], ["Mg", "2e", 0, 0.5, 0.5], ["Mg", "2f", 0, 0.5, 0], ["Mg", "4j", 0.2499, 0.2499, 0], ["Mg", "4k", 0.2495, 0.2495, 0.5], ["Mg", "8s", 0.2499, 0, 0.2501], ["Mg", "8t", 0.2495, 0.5, 0.2496], ["Co", "1b", 0, 0, 0.5], ["V", "1d", 0.5, 0.5, 0.5], ["O", "2g", 0, 0, 0.2469], ["O", "2h", 0.5, 0.5, 0.2455], ["O", "4i", 0, 0.5, 0.2494], ["O", "4l", 0.25, 0, 0], ["O", "4m", 0.2524, 0, 0.5], ["O", "4n", 0.2496, 0.5, 0], ["O", "4o", 0.2456, 0.5, 0.5], ["O", "8r", 0.25, 0.25, 0.2504]], "relaxed_in": "r²SCAN+U (U = 2.3 eV on Co and 1 eV on V)", "starting_structure": "a calculated one from the Materials Project"}, "values": {"filled_shells": {"Co 3d": {"electrons_per_atom": 7.2, "centre_eV": -4.59, "lower_mark_eV": -7.3, "upper_mark_eV": -2.3}, "V 3d": {"electrons_per_atom": 3.6, "centre_eV": -1.07, "lower_mark_eV": -5.8, "upper_mark_eV": 0.0}, "O 2p": {"electrons_per_atom": 5.5, "centre_eV": -4.86, "lower_mark_eV": -6.8, "upper_mark_eV": -3.6}}, "shares_within_0.3_eV_of_the_valence_band_top_percent": {"V 3d": 86, "O 2p": 12, "the rest": 2}, "shares_within_0.3_eV_of_the_conduction_band_bottom_percent": {"Co 3d": 93, "O 2p": 5, "the rest": 2}, "shares_of_the_highest_filled_state_percent": {"V 3d": 86, "O 2p": 13, "the rest": 2}, "shares_of_the_lowest_empty_state_percent": {"Co 3d": 93, "O 2p": 4, "the rest": 2}}, "ground_state": {"method": "r²SCAN+U", "program": "our DFT code", "energy_above_hull_meV_per_atom": 18, "magnetic_order": "ferrimagnetic"}, "notes_on_the_results": {"notes": ["The remaining notes are on the crystal's structure and ground state.", "The lowest calculated mixture of competing phases rests on the fitted energy of Co, with which that metal's compounds are usually off by 0.1 eV for each of its atoms, and seldom by over 0.3. Alloys and other metal-rich compounds of Co are left out in r²SCAN+U, and one of them might lower the mixture.", "The electrons with a U may settle in several states, and this is the lowest that a search found in this cell."]}, "run_times": {"this_property": ["Our DFT code, r²SCAN+U single point with density of states (64 atoms, 3×3×3 k-mesh, 7×7×7 k-mesh for the density of states, spin-polarised): 10 min on 16 vCPUs (Intel Xeon)."]}}